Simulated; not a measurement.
{"material": "amorphous SiO₂/largely crystalline HfO₂ with an oxide layer of 50% Dy and 50% Zr, at 10.9×10¹⁴ cations/cm²", "family": "thinner and thicker dipole layers between amorphous silica and largely crystalline hafnia", "design": {"dopant": "Dy", "codopant": "Zr", "share": 50, "cations": 12}, "added_cations_1e14_per_cm2": {"Dy": 5.44, "Zr": 5.44}, "method": "Learned potentials made this structure. NEP89 quenched the two films, and PET-MAD relaxed them, and then, with every mass set to 25 u, melted the middle of the stack at 5000 K, held it at 3200 K for 4.5 ps, cooled it to 1400 K in 9 ps and then to 100 K, and relaxed it. r²SCAN in our DFT code at 500 eV (PAW, Γ point, dipole correction) then relaxed it for up to 12 steps, towards 0.12 eV/Å. Atoms tagged 0 stayed where the potentials put them, and those tagged 2 moved as one body. The undoped stacks' and crystalline oxides' values were calculated beforehand in our DFT code, with the same PAW files. A threshold shift is the vacuum step of a blank, which is the same stack with a layer of HfO₂, less this stack's. The learned potential is poor for open 4f shells, so it melted Y in place of Dy, and only the DFT relaxation tells the two apart. There Dy is trivalent, with its 4f electrons held in the core, so their levels are left out of the gap. The blank's layer has as many cations as this one. What HSE06 adds to the blank is taken from a blank with eight. No cell was tested for whether bonds still join the silica to the hafnia.", "check_against_measurements": "At this dose the method failed its check. With La, Al and Y, mean shifts from the blank were 0.37 V off, where predicting no shift gives 0.29, though the three came out in the measured order. From the stack with no layer, which wasn't the check's zero, they were 0.20 V off. The measured values were interpolated or scaled from other doses, and the other elements and quantities are unchecked at this one. Measured with Dy alone, in other stacks: about −0.25 V from a 1 nm cap, of which an unknown share reached the interface (Van Elshocht et al., Journal of Vacuum Science and Technology B 27, 209, 2009). No measured shift was compared for Zr.", "limits": "There is no silicon channel, gate metal or fixed charge, and the layer was put at the interface by hand. The potentials have no explicit long-range electrostatics. PET-MAD's energies favour large dipoles more than r²SCAN's do, so it probably exaggerates differences between layers. The slab's free faces can set its gap. The melt's height is fixed by an assumed volume for each oxide, which the added thickness mostly repeats.", "note": "This is one small glass. Its step scatters from glass to glass by 0.6 to 1.2 V, depending on the layer, so only the mean of many is a prediction. A state's shares are as our DFT code divides it among the atoms, and another division would give other shares.", "caution": "Some of these results are doubtful; see the notes after them.", "zero_of_the_shifts": "The blank only adds HfO₂ to HfO₂, which should shift nothing, yet its vacuum step lies 0.41 ± 0.05 V from that of the stack with no layer, for an unknown cause. So the zero of these shifts is unsure by about that much, and those from the blank were mostly more negative than the measured ones. This layer's mean shift is negative from the blank and positive from the stack with no layer, so the calculation doesn't show which way it moves a threshold.", "threshold_shift_of_all_cells_V": {"mean": -0.297, "standard_error": 0.068, "cells": 128, "mean_from_the_stack_with_no_layer": 0.113}, "r2SCAN": {"vacuum_step_hafnia_less_silica_eV": -1.966, "slab_gap_eV": 3.794, "highest_filled_state_shares": {"O": 0.96, "Si": 0.03, "Hf": 0.0, "Dy": 0.01, "Zr": 0.0}, "lowest_empty_state_shares": {"O": 0.4, "Si": 0.0, "Hf": 0.6, "Dy": 0.0, "Zr": 0.0}, "threshold_shift_V": 0.496, "largest_force_left_eV_per_angstrom": 0.058, "dopants": {"Dy": {"effective_coordination_number": 5.53, "oxygen_bond_angstrom": 2.258, "share_of_its_oxygens_on_Si": 0.23, "share_of_its_oxygens_on_Hf": 0.58}, "Zr": {"effective_coordination_number": 5.11, "oxygen_bond_angstrom": 2.064, "share_of_its_oxygens_on_Si": 0.24, "share_of_its_oxygens_on_Hf": 0.56}}, "Si_O_Si_bridges": 43, "oxygens_on_one_Si": 10, "O_O_bonds": 0}, "structure_from_the_learned_potentials": {"cell_angstrom": [10.5, 10.5, 30.0], "elements": "O O O O O Si Si O Si Si Si O Si Si O O O Si O Si Si O O Si Si Si O O O O O Si O O O O O O O O Si O O O Si O O O O O O O O Si O O O Si Si O Si Si Si O Si O Si O O O O O Hf O O O Hf O Hf O O O O O O O Hf O O O Hf Hf O O O O Hf O O O O O O Hf Hf O Hf O Hf O O Hf O O Hf Hf O O Hf O Hf O Hf O Hf O Hf O O Hf O Hf O O Hf O O O O O O O Hf Hf O Dy Zr Zr O Dy O Zr Dy Zr Dy Dy O O O O O O O O O O Dy O O O O Zr O Zr O O O", "tags": "101011000000111100101101001100010011001110100001010111001011010010110110211222221212112212212221212111111112222111222112211211122212121221211211111111111111111111111111111111111", "positions_angstrom": [[9.175, 7.44, 9.871], [6.463, 9.793, 5.06], [8.186, 6.283, 12.092], [7.145, 3.904, 5.44], [7.476, 3.334, 12.353], [9.424, 0.73, 8.873], [5.062, 9.721, 5.898], [4.737, 3.018, 5.984], [2.286, 0.317, 5.977], [1.471, 7.931, 7.246], [6.609, 5.971, 8.333], [3.157, 4.156, 7.714], [1.627, 6.188, 11.319], [8.455, 6.112, 10.495], [1.149, 8.161, 8.792], [4.393, 4.81, 14.636], [5.326, 6.929, 7.958], [5.747, 4.28, 6.175], [2.734, 6.475, 12.488], [3.699, 2.698, 7.173], [0.025, 8.343, 9.926], [5.369, 3.51, 10.487], [3.79, 0.089, 5.341], [5.947, 3.666, 12.028], [8.681, 3.822, 6.008], [6.807, 9.943, 8.327], [10.052, 9.947, 9.753], [5.238, 10.3, 12.379], [4.597, 8.189, 5.788], [6.177, 4.528, 7.726], [0.676, 4.201, 8.352], [4.22, 2.522, 9.898], [8.748, 3.639, 7.628], [8.982, 10.395, 5.12], [0.844, 4.848, 11.746], [6.94, 6.021, 9.886], [1.889, 9.407, 6.689], [8.011, 6.479, 7.612], [9.842, 2.171, 9.56], [7.796, 0.685, 8.792], [2.166, 4.418, 9.001], [4.516, 2.015, 8.392], [5.079, 2.518, 12.841], [9.978, 0.842, 7.337], [9.97, 1.032, 5.721], [5.452, 10.163, 7.437], [8.366, 7.775, 5.298], [2.706, 3.235, 10.039], [2.732, 6.909, 6.994], [9.882, 8.997, 14.383], [0.962, 0.732, 5.113], [2.792, 1.327, 12.952], [4.104, 1.181, 10.732], [4.272, 1.144, 12.357], [9.45, 2.54, 5.361], [2.49, 1.681, 6.851], [6.067, 7.879, 11.935], [7.912, 9.303, 5.639], [6.337, 9.423, 11.497], [6.325, 9.412, 9.821], [9.066, 6.73, 6.352], [6.665, 6.579, 12.693], [4.341, 6.862, 6.649], [4.889, 5.607, 5.744], [4.083, 9.142, 16.193], [9.337, 5.275, 5.67], [9.727, 3.687, 8.918], [7.8, 9.914, 12.037], [0.046, 7.358, 6.682], [2.272, 5.817, 9.816], [9.183, 4.747, 10.009], [7.828, 9.237, 7.272], [9.547, 9.302, 23.4], [1.412, 7.444, 19.275], [1.155, 3.807, 19.8], [0.16, 0.552, 23.121], [6.879, 7.551, 24.491], [5.727, 2.302, 24.93], [4.288, 2.3, 23.411], [2.919, 9.293, 24.873], [6.608, 7.585, 19.154], [0.475, 5.802, 24.936], [9.153, 4.327, 19.158], [5.728, 5.805, 24.93], [7.942, 0.883, 14.86], [6.632, 4.105, 18.972], [6.879, 4.052, 24.496], [2.918, 5.796, 24.884], [4.017, 7.474, 19.186], [0.161, 4.05, 23.124], [9.544, 2.302, 23.403], [2.75, 7.532, 20.838], [2.882, 0.55, 22.926], [5.408, 4.05, 23.115], [2.919, 2.292, 24.889], [6.74, 9.319, 20.954], [9.546, 5.802, 23.399], [4.118, 5.874, 21.268], [0.476, 2.299, 24.94], [3.911, 0.081, 15.565], [4.368, 2.446, 17.247], [1.182, 2.543, 17.079], [9.386, 7.476, 19.467], [0.954, 4.316, 16.254], [0.116, 5.728, 19.734], [6.745, 2.276, 20.945], [9.778, 7.822, 15.969], [5.409, 7.548, 23.105], [4.29, 5.798, 23.41], [2.885, 7.538, 22.925], [8.166, 2.305, 24.868], [0.046, 9.207, 19.501], [9.286, 2.245, 21.096], [6.737, 3.719, 15.894], [1.627, 7.547, 24.51], [1.626, 4.047, 24.516], [8.135, 4.052, 22.912], [6.525, 0.447, 18.998], [5.406, 5.853, 19.463], [8.135, 0.556, 22.911], [6.876, 0.552, 24.494], [4.073, 9.278, 21.182], [7.907, 0.539, 20.728], [8.166, 9.302, 24.861], [2.777, 4.208, 20.828], [8.032, 8.858, 16.394], [5.37, 9.228, 19.405], [2.883, 4.039, 22.932], [0.476, 9.299, 24.938], [4.292, 9.298, 23.402], [9.289, 9.351, 21.242], [1.628, 0.548, 24.512], [1.166, 6.908, 15.472], [0.163, 7.552, 23.116], [7.912, 7.551, 20.803], [5.728, 9.302, 24.924], [8.167, 5.806, 24.863], [3.615, 2.272, 21.122], [8.137, 7.55, 22.909], [9.13, 0.175, 19.026], [4.026, 4.316, 19.257], [5.406, 0.552, 23.109], [7.897, 3.989, 20.775], [2.711, 0.356, 20.762], [5.754, 5.254, 12.428], [2.752, 0.968, 17.222], [6.611, 7.386, 16.221], [9.036, 0.006, 13.472], [9.279, 5.717, 21.321], [1.336, 2.926, 12.66], [0.235, 8.701, 17.414], [4.77, 4.241, 16.435], [10.292, 2.244, 18.941], [2.068, 7.184, 17.347], [7.677, 0.404, 17.081], [5.19, 2.32, 19.362], [2.822, 9.097, 17.259], [1.305, 0.595, 19.286], [10.005, 1.791, 13.252], [8.348, 6.355, 16.581], [0.457, 5.719, 17.684], [8.573, 2.355, 17.501], [1.577, 5.874, 21.177], [2.882, 5.352, 16.719], [4.037, 7.687, 15.444], [9.541, 4.147, 15.708], [8.273, 3.003, 14.268], [1.725, 4.275, 14.412], [6.758, 6.94, 14.287], [6.789, 5.766, 20.956], [0.807, 7.65, 11.2], [2.924, 6.072, 14.391], [5.486, 9.071, 17.111], [8.064, 4.342, 17.27], [3.942, 0.36, 19.152], [5.686, 5.872, 17.315], [1.504, 9.22, 21.011]]}, "structure_after_r2SCAN": {"cell_angstrom": [10.5, 10.5, 30.0], "elements": "O O O O O Si Si O Si Si Si O Si Si O O O Si O Si Si O O Si Si Si O O O O O Si O O O O O O O O Si O O O Si O O O O O O O O Si O O O Si Si O Si Si Si O Si O Si O O O O O Hf O O O Hf O Hf O O O O O O O Hf O O O Hf Hf O O O O Hf O O O O O O Hf Hf O Hf O Hf O O Hf O O Hf Hf O O Hf O Hf O Hf O Hf O Hf O O Hf O Hf O O Hf O O O O O O O Hf Hf O Dy Zr Zr O Dy O Zr Dy Zr Dy Dy O O O O O O O O O O Dy O O O O Zr O Zr O O O", "tags": "101011000000111100101101001100010011001110100001010111001011010010110110211222221212112212212221212111111112222111222112211211122212121221211211111111111111111111111111111111111", "positions_angstrom": [[9.198, 7.447, 9.827], [6.463, 9.793, 5.06], [8.261, 6.29, 12.049], [7.145, 3.904, 5.44], [7.638, 3.33, 12.086], [9.431, 0.726, 8.875], [5.062, 9.721, 5.898], [4.737, 3.018, 5.984], [2.286, 0.317, 5.977], [1.471, 7.931, 7.246], [6.609, 5.971, 8.333], [3.157, 4.156, 7.714], [1.67, 6.175, 11.228], [8.493, 6.113, 10.451], [1.173, 8.179, 8.788], [4.504, 4.4, 14.348], [5.326, 6.929, 7.958], [5.747, 4.28, 6.175], [2.862, 6.415, 12.308], [3.699, 2.698, 7.173], [0.046, 8.343, 9.91], [5.339, 3.511, 10.455], [3.79, 0.089, 5.341], [6.077, 3.606, 11.92], [8.681, 3.822, 6.008], [6.807, 9.943, 8.327], [10.077, 9.956, 9.765], [5.314, 10.209, 12.31], [4.597, 8.189, 5.788], [6.177, 4.528, 7.726], [0.676, 4.201, 8.352], [4.216, 2.498, 9.891], [8.748, 3.639, 7.628], [8.982, 10.395, 5.12], [0.9, 4.82, 11.622], [6.965, 6.012, 9.879], [1.889, 9.407, 6.689], [8.011, 6.479, 7.612], [9.866, 2.169, 9.556], [7.8, 0.675, 8.819], [2.162, 4.408, 8.982], [4.516, 2.015, 8.392], [5.377, 2.357, 12.755], [9.978, 0.842, 7.337], [9.97, 1.032, 5.721], [5.452, 10.163, 7.437], [8.366, 7.775, 5.298], [2.682, 3.199, 10.036], [2.732, 6.909, 6.994], [10.054, 8.696, 14.149], [0.962, 0.732, 5.113], [2.954, 1.344, 12.946], [4.142, 1.152, 10.713], [4.41, 1.081, 12.328], [9.45, 2.54, 5.361], [2.49, 1.681, 6.851], [6.07, 7.786, 11.899], [7.912, 9.303, 5.639], [6.371, 9.31, 11.433], [6.322, 9.337, 9.774], [9.066, 6.73, 6.352], [6.732, 6.508, 12.632], [4.341, 6.862, 6.649], [4.889, 5.607, 5.744], [4.23, 8.783, 15.938], [9.337, 5.275, 5.67], [9.732, 3.68, 8.904], [7.878, 9.731, 11.893], [0.046, 7.358, 6.682], [2.31, 5.83, 9.726], [9.208, 4.75, 9.98], [7.828, 9.237, 7.272], [9.77, 8.905, 23.047], [1.651, 7.05, 18.944], [1.384, 3.42, 19.455], [0.383, 0.155, 22.768], [7.102, 7.155, 24.138], [5.95, 1.905, 24.578], [4.511, 1.903, 23.058], [3.142, 8.897, 24.52], [6.855, 7.208, 18.735], [0.698, 5.406, 24.584], [9.385, 3.946, 18.817], [5.951, 5.408, 24.578], [8.148, 0.554, 14.586], [6.858, 3.708, 18.688], [7.103, 3.656, 24.144], [3.141, 5.4, 24.532], [4.276, 7.095, 18.867], [0.384, 3.653, 22.771], [9.768, 1.905, 23.05], [2.98, 7.143, 20.486], [3.105, 0.154, 22.573], [5.631, 3.653, 22.762], [3.142, 1.896, 24.536], [6.968, 8.913, 20.603], [9.769, 5.405, 23.046], [4.348, 5.475, 20.924], [0.699, 1.902, 24.587], [4.028, -0.331, 15.22], [4.581, 2.033, 16.932], [1.359, 2.178, 16.741], [9.629, 7.097, 19.124], [1.111, 3.956, 15.935], [0.354, 5.345, 19.388], [6.983, 1.885, 20.626], [9.979, 7.462, 15.684], [5.632, 7.151, 22.752], [4.514, 5.401, 23.057], [3.108, 7.141, 22.572], [8.39, 1.909, 24.516], [0.287, 8.835, 19.154], [9.521, 1.86, 20.753], [6.901, 3.338, 15.612], [1.851, 7.15, 24.157], [1.849, 3.65, 24.163], [8.358, 3.655, 22.559], [6.749, 0.078, 18.693], [5.624, 5.458, 19.146], [8.358, 0.159, 22.558], [7.099, 0.156, 24.141], [4.302, 8.894, 20.843], [8.138, 0.155, 20.384], [8.39, 8.906, 24.508], [3.0, 3.815, 20.474], [8.303, 8.512, 16.269], [5.58, 8.864, 19.084], [3.106, 3.643, 22.579], [0.7, 8.903, 24.585], [4.515, 8.902, 23.05], [9.52, 8.962, 20.894], [1.851, 0.151, 24.159], [1.332, 6.558, 15.157], [0.386, 7.156, 22.763], [8.15, 7.17, 20.438], [5.951, 8.905, 24.571], [8.39, 5.409, 24.51], [3.853, 1.886, 20.784], [8.361, 7.153, 22.556], [9.362, -0.196, 18.688], [4.25, 3.925, 18.908], [5.629, 0.155, 22.756], [8.131, 3.602, 20.431], [2.937, -0.025, 20.414], [5.85, 5.176, 12.361], [2.938, 0.617, 16.897], [6.854, 7.068, 16.184], [9.262, -0.283, 13.207], [9.513, 5.328, 20.971], [1.399, 2.762, 12.323], [0.5, 8.324, 17.098], [4.912, 3.852, 16.13], [10.507, 1.868, 18.597], [2.283, 6.854, 16.992], [7.883, 0.067, 16.777], [5.416, 1.929, 19.044], [3.039, 8.788, 17.078], [1.532, 0.237, 18.96], [10.137, 1.547, 12.96], [8.574, 5.981, 16.332], [0.662, 5.368, 17.347], [8.787, 1.99, 17.191], [1.813, 5.483, 20.834], [3.042, 4.957, 16.416], [4.046, 7.279, 15.328], [9.693, 3.776, 15.392], [8.376, 2.68, 13.959], [1.843, 4.004, 14.093], [6.819, 6.819, 14.228], [7.027, 5.405, 20.61], [0.826, 7.629, 11.175], [3.079, 5.732, 14.122], [5.665, 8.764, 16.811], [8.247, 3.963, 16.958], [4.174, -0.008, 18.833], [5.876, 5.447, 17.032], [1.741, 8.832, 20.661]]}, "notes_on_the_results": {"known_limit": "Where our DFT code holds a lanthanide's 4f shell in the core, it uses pslibrary's PAW files with an added f projector. That projector was set by agreement with VASP, so a repeat in VASP isn't wholly independent. "}, "run_times": ["melt and quench of 2 cells with the learned potential PET-MAD, 64 runs (177 atoms): 2,281 to 5,021 s each on 4 vCPUs (AMD EPYC, Intel Xeon).", "r²SCAN relaxation in our DFT code, 128 runs (177 atoms): 111 to 1,542 s each on 16 vCPUs (AMD EPYC, Intel Xeon).", "HSE06 single point in our DFT code, 4 runs (177 atoms): 526 to 774 s each on 16 vCPUs (AMD EPYC)."]}